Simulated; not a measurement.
{"formula": "Cu2SbTe2", "space_group": "P6_3/mmc", "property": "relaxed structure and formation energy", "method": {"name": "r²SCAN+rVV10", "program": "dft", "known_error": "On layered crystals in our tests, it missed measured formation enthalpies by 0.08 eV per atom and volumes by 1.9% on average. Its competing phases and elements may have used any of our builds. Put on one zero, their energies agreed within 0.13 meV per atom in nine of ten, but about one magnetic run in fifty ended in another state."}, "notes": ["A learned potential took the relaxation's first steps, and DFT finished it. No distortion of lower symmetry was looked for, except any that an order of spins or orbitals brings, so the crystal may be unstable against one.", "The values with spin–orbit coupling rest on a further run, with no atom moved. All the others leave it out.", "The hull is built from a list of measured and predicted phases of these elements, in the same method. Most of those were relaxed by a learned potential and then loosely by DFT, which in a few left the potential's cell as it was.", "In our tests the cohesive energies of 22 transition metals missed by 0.4 eV per atom on average, and a compound carries its elements' errors in proportion.", "The states at the Fermi level are averaged over about 0.1 eV.", "The formation energy is relative to fcc Cu, rhombohedral Sb and trigonal Te.", "Our list of phases has no other structure of this formula, so none was compared."], "values": {"formation_energy_eV_per_atom": -0.05, "energy_above_hull_meV_per_atom": 34, "cohesive_energy_eV_per_atom": 3.26, "band_gap_eV": 0.0, "states_at_fermi_level_per_eV_per_atom": 0.43, "unenhanced_sommerfeld_coefficient_mJ_per_K2_per_mol_of_atoms": 1.02, "density_g_per_cm3": 7.41, "volume_Å3_per_atom": 22.59, "magnetic_order": "none", "formation_energy_with_spin_orbit_eV_per_atom": -0.047, "band_gap_with_spin_orbit_eV": 0.0, "states_at_fermi_level_with_spin_orbit_per_eV_per_atom": 0.44, "dimensions_of_bonding": 2, "is_polar": false, "nearest_neighbours_Å": {"Cu–Te": 2.63, "Cu–Sb": 2.72}, "neighbours": {"Cu": "3 Te at 2.63 Å, 1 Cu at 2.70 Å and 3 Sb at 2.72 Å", "Sb": "6 Cu at 2.72 Å and 6 Te at 3.44 Å", "Te": "3 Cu at 2.63 Å and 3 Sb at 3.44 Å"}, "lowest_mixture_of_other_formulas": [{"formula": "Sb2Te3", "space_group": "R-3m", "share_of_atoms": 0.5, "formation_energy_eV_per_atom": -0.128, "structure_is_from": "the Materials Project"}, {"formula": "Cu7Te4", "space_group": "P-3m1", "share_of_atoms": 0.275, "formation_energy_eV_per_atom": -0.071, "structure_is_from": "OQMD"}, {"formula": "Cu", "share_of_atoms": 0.225}], "energy_above_that_mixture_meV_per_atom": 34}, "structure": {"cell": {"a": 4.099, "c": 15.524}, "sites": [["Cu", "4e", 0, 0, 0.1631], ["Sb", "2c", "1/3", "2/3", 0.25], ["Te", "4f", "1/3", "2/3", 0.5891]], "relaxed_in": "r²SCAN+rVV10", "before_relaxation": {"source": "a calculated one from the Alexandria database", "space_group": "P6_3/mmc", "cell": {"a": 4.161, "c": 15.671}, "sites": [["Cu", "4e", 0, 0, 0.1621], ["Sb", "2c", "1/3", "2/3", 0.25], ["Te", "4f", "1/3", "2/3", 0.5902]]}}, "notes_on_the_results": {"notes": ["Through its 3 Te, Cu shares edges with 3 Sb, and corners with 6 Cu (Cu–Te–Cu 102°) and 3 Sb. Through its 6 Te, Sb shares edges with 6 Cu and 6 Sb, and corners with 6 Cu.", "The strongest bonds, judged by their lengths, form layers, and the shortest contact between those is Te–Te at 3.64 Å.", "The relaxed crystal is itself among the listed phases, one from Alexandria.", "No lower state came from starting with parallel spins."]}, "run_times": {"relaxation_and_ground_state": ["The learned potential PET-MAD, first guess at the structure, which DFT may not use (10 atoms): 12 s on 4 vCPUs (AMD EPYC).", "r²SCAN+rVV10 single point, 4 runs (10 atoms): from 11 s (243 k-points, light settings) to 17 s (243 k-points, spin-polarised, light settings) on 4 vCPUs (AMD EPYC), summing to 53 s.", "r²SCAN+rVV10 relaxation, 2 runs (10 atoms): 13 s (243 k-points, 7 steps) and 15 s (576 k-points, 5 steps) on 16 vCPUs (AMD EPYC).", "r²SCAN+rVV10 single point with band energies (10 atoms, 300 k-points, bands at 108 k-points): 10 s on 16 vCPUs (AMD EPYC).", "r²SCAN+rVV10 single point with density of states (10 atoms, 98 k-points, 784-point k-mesh for the density of states): 15 s on 4 vCPUs (AMD EPYC).", "r²SCAN+rVV10+SOC single point with density of states (10 atoms, 98 k-points, 784-point k-mesh for the density of states): 19 s on 16 vCPUs (AMD EPYC).", "Together these used 21 vCPU-minutes."]}}